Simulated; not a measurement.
{"formula": "Rh6Zn5Sn", "space_group": "Cmmm", "property": "band gap", "method": {"name": "HSE06, without phonons or spin–orbit coupling", "program": "dft", "known_error": "In our tests HSE06 closed several narrow gaps, of up to 0.3 eV, and an optical one of 0.75 eV. A zero can also be false where the real crystal has a lower symmetry."}, "structure": {"cell": {"a": 4.28, "b": 12.827, "c": 6.044}, "sites": [["Rh", "4k", 0, 0, 0.245], ["Rh", "8n", 0, 0.3318, 0.2456], ["Zn", "2b", 0.5, 0, 0], ["Zn", "4i", 0, 0.1659, 0], ["Zn", "4j", 0, 0.1708, 0.5], ["Sn", "2c", 0.5, 0, 0.5]], "relaxed_in": "r²SCAN", "starting_structure": "a calculated one from the Alexandria database"}, "values": {"band_gap_eV": 0.0, "band_gap_with_spin_orbit_eV": null}, "ground_state": {"method": "r²SCAN", "program": "dft", "energy_above_hull_meV_per_atom": 0, "band_gap_eV": 0.0, "band_gap_with_spin_orbit_eV": 0.0, "magnetic_order": "none"}, "notes_on_the_results": {"notes": ["HSE06 with spin–orbit coupling wasn't run, since so plain a metal would have no gap with it either."]}, "run_times": {"this_property": ["HSE06 single point with band energies (12 atoms, 135 k-points, bands at 11 k-points): 50 s on 16 vCPUs (AMD EPYC)."]}}